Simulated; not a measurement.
{"formula": "HgOsCl6", "space_group": "C2/c", "property": "Mössbauer parameters", "of": {"nucleus": "189Os"}, "method": {"name": "r²SCAN+rVV10", "program": "dft", "known_error": "These runs use the DFT code's usual PAW data, as the ground state did."}, "notes": ["The parameters are for atoms at rest. Velocities are for the γ ray of 36.2 keV. The coupling is eQVzz, for the ground level's tabulated quadrupole moment Q of +860 mb (Stone, IAEA, INDC(NDS)-0833, 2021).", "The hyperfine field rests on the calculated magnetic order, leaves out its orbital and dipolar parts, which can be as large, and isn't given as a value. It has hardly been tested at this nucleus, and may be several times off.", "The isomer shift is against a source of ¹⁸⁹Ir, from the density at the nucleus by a straight line that is fitted to the measured shifts of 5 sites. So few sites, none of them in an alloy, make the known error itself unsure, and three of them are complex ions, which we calculated in salts of our own choice. We haven't compared this nucleus's calculated couplings with measured ones.", "Spin–orbit coupling is left out, which can move the gradients at and beside Hg and Os. In our tests it moved some heavy elements' by next to nothing, and Bi's in Bi₂Se₃ by over half.", "The gradients are those of the magnetic state, whose order, uneven filling of the orbitals or slight distortion can give a site a gradient or an asymmetry that the structure's symmetry forbids.", "The gradient at Os depends on how its open d shell is filled, which spin–orbit coupling, left out here, can change. In our tests on four salts of Fe with nearly degenerate d orbitals, the splittings were mostly 1.6 to 3 times too large.", "The remaining notes are on the crystal's structure and ground state.", "Without a U, the gap in r²SCAN+rVV10 of a compound with moments on an open d shell can be several times too narrow.", "With spin–orbit coupling a gap in r²SCAN+rVV10 is usually too narrow, so it needn't be nearer the real one than the gap without.", "The magnetic orders were compared without spin–orbit coupling, which is strong on Os, and can change which is lowest.", "r²SCAN+rVV10 can choose the wrong magnetic order, or give one to a crystal that really has none."], "caution": "The crystal's structure or ground state is in some doubt; see the notes after the results.", "values": {"sites": {"Os": {"isomer_shift_mm_per_s": 0.79, "quadrupole_coupling_mm_per_s": 12.24, "Vzz_1e21_V_per_m2": 17.2, "asymmetry": 0.33, "Vzz_axis": "towards a neighbouring Cl", "contact_hyperfine_field_T": null}}}, "structure": {"cell": {"a": 10.838, "b": 6.03, "c": 13.5, "beta": 109.2}, "sites": [["Hg", "4e", 0, 0.5903, 0.25], ["Os", "4c", 0.25, 0.25, 0], ["Cl", "8f", 0.1485, 0.4097, 0.1058], ["Cl", "8f", 0.0514, 0.0952, 0.8961], ["Cl", "8f", 0.2015, 0.56, 0.8892]], "relaxed_in": "r²SCAN+rVV10", "starting_structure": "a calculated one from the Alexandria database"}, "ground_state": {"method": "r²SCAN+rVV10", "program": "dft", "energy_above_hull_meV_per_atom": 21, "magnetic_order": "antiferromagnetic"}, "notes_on_the_results": {"notes": ["At Os the calculation gives a contact hyperfine field of size 53.3 T.", "By Löwdin's projections in the DFT code, Os's d orbitals hold 6.36 electrons, and dxy + dx²−y² − (dxz + dyz)/2 − dz² is +0.48, with z along the axis of Vzz. These counts move charge from anions to cations, so they compare only between sites with like neighbours, and to about 0.03 electron. A positive imbalance makes Vzz more positive, but uneven p orbitals, which aren't counted, often outweigh it.", "The remaining notes are on the crystal's structure and ground state.", "The crystal's relaxation moved far from the starting structure.", "The ground state's band edges weren't searched for again with spin–orbit coupling, so its gap with that may be too wide.", "By the formula's charges, its Os has four 5d electrons, and in an octahedron spin–orbit coupling usually leaves such an ion with no moment (J = 0). So the real crystal may well have no moments on Os, and no order of them. In our tests K₂OsBr₆ and Ba₂YIrO₆ kept their moments even with the coupling, though both are really non-magnetic (Warzanowski et al., doi:10.1103/PhysRevB.108.125120, 2023; and Hammerath et al., arXiv:1707.06027, 2017)."]}, "run_times": {"this_property": ["r²SCAN+rVV10 single point with electric field gradients (32 atoms, 50 k-points, spin-polarised): 71 s on 16 vCPUs (Intel Xeon).", "r²SCAN+rVV10 single point (32 atoms, 50 k-points, spin-polarised): 45 s on 16 vCPUs (AMD EPYC).", "Together these used 31 vCPU-minutes."]}}